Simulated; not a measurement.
{"formula": "Pd2Pt3In2", "space_group": "C2/m", "property": "relaxed structure and formation energy", "method": {"name": "r²SCAN", "program": "our DFT code", "known_error": "On alloys and other crystals with few anions or none in our tests, it missed measured formation enthalpies by 0.05 eV per atom and volumes by 1.5% on average. Its competing phases and elements may have used any of our builds. Put on one zero, their energies agreed within 0.13 meV per atom in nine of ten, but about one magnetic run in fifty ended in another state."}, "notes": ["A learned potential took the relaxation's first steps, and DFT finished it. No distortion of lower symmetry was looked for, except any that an order of spins or orbitals brings, so the crystal may be unstable against one.", "The values with spin–orbit coupling rest on a further run, with no atom moved. All the others leave it out. In our tests on six compounds, our DFT code and VASP differed by 0.01 eV per atom on average in the coupling's effect on the formation energy.", "The hull is built from a list of measured and predicted phases of these elements, in the same method. Most of those were relaxed by a learned potential and then loosely by DFT, which in a few left the potential's cell as it was.", "In our tests the cohesive energies of 22 transition metals missed by 0.4 eV per atom on average, and a compound carries its elements' errors in proportion.", "The states at the Fermi level are averaged over about 0.1 eV.", "A label such as Pt1 counts that element's sites, in the structure's order.", "The formation energy is relative to fcc Pd (ferromagnetic in r²SCAN, unlike the real metal; the moments lower that metal by about 10 meV per Pd atom), fcc Pt and tetragonal In.", "Our list of phases has no other structure of this formula, so none was compared."], "structure": {"cell": {"a": 8.788, "b": 4.037, "c": 6.572, "beta": 99.62}, "sites": [["Pd", "4i", 0.1396, 0, 0.4235], ["Pt", "2a", 0, 0, 0], ["Pt", "4i", 0.2825, 0, 0.8523], ["In", "4i", 0.4242, 0, 0.2742]], "relaxed_in": "r²SCAN", "before_relaxation": {"source": "a calculated one from the Alexandria database", "space_group": "C2/m", "cell": {"a": 8.912, "b": 4.063, "c": 6.594, "beta": 99.02}, "sites": [["Pd", "4i", 0.14, 0, 0.4243], ["Pt", "2a", 0, 0, 0], ["Pt", "4i", 0.2831, 0, 0.8525], ["In", "4i", 0.4239, 0, 0.2744]]}}, "values": {"formation_energy_eV_per_atom": -0.422, "energy_above_hull_meV_per_atom": 74, "cohesive_energy_eV_per_atom": 4.71, "band_gap_eV": 0.0, "states_at_fermi_level_per_eV_per_atom": 0.5, "unenhanced_sommerfeld_coefficient_mJ_per_K2_per_mol_of_atoms": 1.17, "density_g_per_cm3": 14.85, "volume_Å3_per_atom": 16.42, "magnetic_order": "none", "formation_energy_with_spin_orbit_eV_per_atom": -0.401, "band_gap_with_spin_orbit_eV": 0.0, "states_at_fermi_level_with_spin_orbit_per_eV_per_atom": 0.52, "dimensions_of_bonding": 3, "is_polar": false, "nearest_neighbours_Å": {"Pt–In": 2.75, "Pd–Pd": 2.8, "Pt–Pt": 2.81}, "neighbours": {"Pd": "3 Pd (1 at 2.80 and 2 at 2.86 Å), 5 In (2 at 2.83, 1 at 2.84 and 2 at 2.95 Å) and 4 Pt (1 at 2.85, 2 at 2.87 and 1 at 2.89 Å) [cuboctahedron]", "Pt1": "6 Pt (2 at 2.81 and 4 at 2.84 Å), 2 Pd at 2.85 Å and 4 In at 2.86 Å [cuboctahedron]", "Pt2": "4 In (2 at 2.75 and 2 at 2.84 Å), 5 Pt (1 at 2.81, 2 at 2.84 and 2 at 2.92 Å) and 3 Pd (2 at 2.87 and 1 at 2.89 Å) [cuboctahedron]", "In": "6 Pt (2 at 2.75, 2 at 2.84 and 2 at 2.86 Å), 5 Pd (2 at 2.83, 1 at 2.84 and 2 at 2.95 Å) and 1 In at 3.04 Å [cuboctahedron]"}, "lowest_mixture_of_other_formulas": [{"formula": "Pd3In", "space_group": "I4/mmm", "share_of_atoms": 0.381, "formation_energy_eV_per_atom": -0.503, "structure_is_from": "the Materials Project"}, {"formula": "Pt3In", "space_group": "Pm-3m", "share_of_atoms": 0.381, "formation_energy_eV_per_atom": -0.433, "structure_is_from": "the Materials Project"}, {"formula": "Pt3In2", "space_group": "P6_3/mmc", "share_of_atoms": 0.238, "formation_energy_eV_per_atom": -0.583, "structure_is_from": "the Materials Project"}], "energy_above_that_mixture_meV_per_atom": 74}, "notes_on_the_results": {"notes": ["No lower state came from starting with parallel spins."]}, "run_times": {"relaxation_and_ground_state": ["The learned potential PET-MAD, first guess at the structure, which DFT may not use (7 atoms): 13 s on 4 vCPUs (AMD EPYC).", "Our DFT code, r²SCAN single point, 4 runs (7 atoms): from 13 s (288 k-points, light settings) to 21 s (288 k-points, spin-polarised, light settings) on 4 vCPUs (AMD EPYC), summing to 66 s.", "Our DFT code, r²SCAN single point (7 atoms, 784 k-points): 10 s on 16 vCPUs (AMD EPYC).", "Our DFT code, r²SCAN relaxation (7 atoms, 360 k-points, 6 steps): 14 s on 16 vCPUs (AMD EPYC).", "Our DFT code, r²SCAN single point with band energies (7 atoms, 400 k-points, bands at 533 k-points): 12 s on 16 vCPUs (AMD EPYC).", "Our DFT code, r²SCAN single point with density of states (7 atoms, 192 k-points, 1,536-point k-mesh for the density of states): 10 s on 16 vCPUs (AMD EPYC).", "Our DFT code, r²SCAN+SOC single point with density of states (7 atoms, 192 k-points, 1,536-point k-mesh for the density of states): 31 s on 16 vCPUs (AMD EPYC).", "Together these used 26 vCPU-minutes."]}}